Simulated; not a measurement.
{"formula": "ZnGaON", "space_group": "Pca2_1", "property": "point defect", "of": {"defect": "Mg on Ga's site"}, "method": {"name": "r²SCAN supercell at one k-point, searched from several starting structures in PBEsol, corrected for its size, and set against HSE06's band edges", "program": "VASP 6.6.1, with our DFT code for the band edges and the permittivity, and pydefect 0.10.1 for the correction", "known_error": "Twenty-four acceptors' levels were 0.26 eV from measured ones on average, and mostly too deep, and localised holes were up to 0.8 eV too deep; formation energies were 0.5 eV off for Schottky and Frenkel pairs, nearly all in halides, and a like calculation of neutral oxygen vacancies was 0.8 eV off."}, "notes": ["Charges from +1 to −1 were calculated, in a supercell of 64 atoms whose images lie 10.0 Å apart. There, at one mean-value k-point, away from Γ, VASP relaxed ten defect structures with PBEsol, and then, with r²SCAN, the best at each charge that the defect held. A relaxation stops, often at its first step in the second functional, once it is predicted to gain under 4 meV more in the first or 8 meV in the second, and that gain is counted. One that runs out of steps may have up to 50 meV left. The size correction (after Kumagai and Oba) uses a static permittivity of 9.0 to 10.6 by axis.", "The remaining notes are on the crystal's structure and ground state.", "The gap of an oxide of Zn, Cd, In or tetravalent Sn in r²SCAN is often half the real one."], "caution": "Some of these results are doubtful; see the notes after them.", "structure": {"cell": {"a": 5.561, "b": 6.41, "c": 5.206}, "sites": [["Zn", "4a", 0.0792, 0.1336, 0], ["Ga", "4a", 0.0876, 0.6168, 0.0008], ["O", "4a", 0.0735, 0.1325, 0.3904], ["N", "4a", 0.0905, 0.6184, 0.3694]], "relaxed_in": "r²SCAN", "starting_structure": "a calculated one from the Open Quantum Materials Database"}, "values": {"host_band_gap_eV": 2.68, "stable_charges": [0, -1], "further_charges_may_be_stable": true, "transition_levels": [{"charges": "0/-1", "above_valence_band_eV": 0.81, "below_conduction_band_eV": 1.87, "kind": "hole localised at the defect"}], "formation_energy_with_fermi_level_at_valence_band_top_eV": {"0": 3.33, "-1": 4.14}, "formation_energy_with_fermi_level_in_mid_gap_eV": 2.8, "growth_for_these_energies": {"chemical_potentials_from_elements_at_0_K_eV": {"Mg": -2.67, "Ga": -0.5}, "in_equilibrium_with": ["elemental Zn", "solid GaN from the Materials Project", "solid ZnO from the Materials Project", "solid MgO from the Materials Project", "solid ZnGa₂O₄ from the Materials Project"]}, "unpaired_electrons": {"0": 1, "-1": 0}}, "ground_state": {"method": "r²SCAN", "program": "our DFT code", "energy_above_hull_meV_per_atom": 10, "magnetic_order": "none"}, "notes_on_the_results": {"notes": ["Aligned by the mean electrostatic potential, HSE06's valence-band top lies 0.64 eV below r²SCAN's, and its conduction-band bottom 0.32 eV above r²SCAN's, whose gap is 1.72 eV with the supercell's settings. Unless it is said below, a deep level stays put while those edges move, so its depth changes by that edge's shift.", "At the level (0/−1) the hole is localised on a single N (one with 2 Ga, 1 Mg and 1 Zn neighbours). Its energy is taken from the orbital that it empties, in the distorted cell with that orbital filled, since r²SCAN would spread it out, and moves with the valence-band top from r²SCAN to HSE06. In our tests holes that spread this far over their neighbours came out 0.2 to 0.3 eV too deep in a cell of the usual size. It isn't known whether the defect can turn positive, since no starting structure put a second hole into the first one's distortion.", "At a charge of −1, it has 1 O at 1.96 Å and 3 N at 2.02 Å, where Ga had 3 N at 1.92 Å and 1 O at 1.93 Å. At a charge of 0 the defect has the localised hole. 44% of its orbital is on one N, with 9% on another N nearby. The first N's 2 bonds to Ga, of 1.89 Å, lengthen by 0.04 Å, its bond to Zn, of 1.93 Å, lengthens by 0.03 Å, and its bond to Mg, of 2.02 Å, lengthens by 0.11 Å.", "By these energies the crystal can't form from N₂ and O₂ at 1000 K and 1 bar (−1.03 eV for N and −1.10 eV for O), so the growth that needs the least of those gases is taken, whether or not it is the best.", "The following capture's numbers are only for information, and aren't settled, since the carrier is loosely trapped, and in GaN such a one's emission came out 0.8 eV too low. At a charge of 0 the defect can capture an electron from the conduction-band bottom, which frees 1.87 eV. The atoms then move, by 1.3 amu^½ Å in mass-weighted distance, and give 0.48 eV to phonons, so the emission peaks at 1.38 eV. Of that relaxation, 0.20 eV is the correction for the cell's size, mostly for the ions' polarisation beyond it. The motion and its forces are only those within the cell. By the forces that set off that motion, the phonons' mean energy is 59 meV, and so the Huang–Rhys factor is 8.2. That makes the band 0.40 eV wide at half its height in the cold, and 0.44 eV at 300 K. The two states' parabolas cross 1.00 eV up, which is the classical barrier to capture without light. Any error in HSE06's gap passes into these energies.", "With the Fermi level at the valence-band top, the formation energy is 6.45 eV at a charge of +1. By these runs that charge is never stable, and in a larger cell the defect may not keep it.", "Only the nearest neighbours are listed, so longer bonds may be left out. HSE06 often makes so wide a gap too narrow, by a few tenths of an eV or, in the widest, by over 2 eV, so levels may lie further from one edge or both than is given, and one just inside the true gap may be missed. The edges' error also passes into the formation energies of charged states, and of those with a shallow or localised carrier.", "The remaining notes are on the crystal's structure and ground state.", "The crystal lies 10 meV per atom above another structure of this formula, one from our own calculations in space group P3m1."]}, "run_times": {"this_property": ["Our DFT code, r²SCAN single point (16 atoms, 48 k-points): 11 s on 4 vCPUs (AMD EPYC).", "Our DFT code, HSE06 single point (16 atoms, 54 k-points): 50 s on 16 vCPUs (AMD EPYC).", "Our DFT code, r²SCAN single point with band energies (16 atoms, 108 k-points, bands at 4 k-points): 19 s on 4 vCPUs (AMD EPYC).", "Our DFT code, r²SCAN DFPT Γ-point phonons, permittivity and Born charges with their ground state (16 atoms, 96 k-points, further k-points of its own for the field's response): 70 s on 16 vCPUs (AMD EPYC).", "pydefect, finite-size charge corrections, 15 runs: 2 to 3 s each on 4 vCPUs (AMD EPYC), summing to 37 s.", "Its runs, timed or not, include those on the perfect crystal, and any on an element, but not those behind its hull of competing phases."]}}